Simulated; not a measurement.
{"formula": "K2GeF6", "space_group": "P-3m1", "property": "refractive index and optical absorption", "method": {"name": "r²SCAN by independent particles, moved to HSE06's gap, without excitons, local fields, phonons or spin–orbit coupling", "program": "dft", "known_error": "In our tests on 54 crystals with direct gaps over 1.2 eV, it missed the refractive index measured below the gap by 3% on average, while Abbe numbers were about a quarter too high, and absorption near the edge was often only half the measured."}, "notes": ["The onsets rest on HSE06's gap, which is too narrow in such halides, and leave out excitons, which lower a real edge and so take back part of that error. In our tests on five, that gap lay from 1.5 eV under the measured edge of absorption to 0.3 above it.", "The remaining notes are on the crystal's structure and ground state.", "The gap of a halide in r²SCAN is typically 25 to 35% too narrow, by our tests."], "structure": {"cell": {"a": 5.61, "c": 4.614}, "sites": [["K", "2d", "1/3", "2/3", 0.2991], ["Ge", "1a", 0, 0, 0], ["F", "6i", 0.1539, 0.8461, 0.7805]], "relaxed_in": "r²SCAN", "starting_structure": "a measured one from the Crystallography Open Database"}, "values": {"refractive_index_at_long_wavelengths": 1.42, "electronic_permittivity": 2.03, "refractive_index_at_589_nm": 1.43, "refractive_index_at_589_nm_by_polarisation": {"across c": 1.43, "along c": 1.42}, "birefringence_at_long_wavelengths": 0.01, "birefringence_at_589_nm": 0.01, "abbe_number": 120, "onset_of_direct_absorption_at_1_per_μm_eV": 9.07, "onset_above_band_gap_eV": 0.33, "onset_of_direct_absorption_at_10_per_μm_eV": 9.5, "direct_absorption_at_589_nm_per_μm": 0, "efficiency_of_an_ideal_solar_cell_0.5_μm_thick_by_direct_absorption_percent": 0.0}, "measured": ["Measured: refractive index 1.381 (single crystal, at 589 nm, along c).", "Measured: refractive index 1.383 (single crystal, at 589 nm, in the basal plane)."], "ground_state": {"method": "r²SCAN", "program": "dft", "energy_above_hull_meV_per_atom": 0, "magnetic_order": "none"}, "notes_on_the_results": {"notes": ["Every transition is moved up by 1.46 eV, which makes the least direct gap 8.76 eV, as in HSE06. That is also its band gap, to within 0.02 eV.", "The transition across r²SCAN's least direct gap, at Γ, is forbidden or nearly so: its Kane energy 2|p|²/m is under 0.01 eV. The first transition at that point whose mean Kane energy is 1 eV or more lies 0.29 eV higher.", "Direct absorption that is under 1 per μm, but can still matter in a thick piece, begins at the least direct gap of 8.76 eV.", "Some polarisation reaches 1 per μm at 9.04 eV, and at 9.28 eV all of them do, a spread of 0.24 eV. By axis, it is first reached at 9.28 eV across c and 9.04 eV along c.", "Up to 16 eV, the mean ε₂, smoothed, has peaks of 1.1 at 10.6 eV, 2.5 at 13.5 eV and 1.9 at 14.5 eV."]}, "run_times": {"this_property": ["HSE06 single point with band energies (9 atoms, 48 k-points, bands at 2 k-points): 10 s on 16 vCPUs (AMD EPYC).", "r²SCAN single point with independent-particle optics, 2 runs (9 atoms, 150 k-points): 7 s (1 k-point for the optics, 21 empty bands) and 4.1 min (32 empty bands) on 4 vCPUs (AMD EPYC).", "Together these used 20 vCPU-minutes."]}}